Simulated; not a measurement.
{"material": "amorphous Hf₄₄Zr₄₀Y₁₆ oxide", "nominal_atomic_percent": {"Hf": 15.07, "O": 65.75, "Y": 5.48, "Zr": 13.7}, "how_its_cells_were_made": "The learned potential PET-MAD-S 1.6 cooled 6 melts of about 101 atoms (starting temperature 4300 to 4400 K) at 95 to 290 K/ps, with its pressure corrected to DFT's, to 45% of their starting temperature, and then to 300 K in a few ps. VASP, in r²SCAN+rVV10 without spin, then relaxed each glass's atoms and volume at 0 K. Springs kept the hot anions from pairing. So fast a quench leaves more disorder than a real glass has, and the composition may really crystallise or unmix.", "cell": "Number 1 of 6. One cell's values scatter about the glass's.", "atoms_in_the_cell": {"Hf": 15, "O": 67, "Y": 6, "Zr": 14}, "structure": {"method": "A learned potential's quench, last relaxed in r²SCAN+rVV10 by our DFT code.", "cubic_cell_side_angstrom": 10.767, "positions_angstrom": {"Hf": [[4.69, 9.58, 9.58], [8.97, 4.91, 9.6], [4.21, 4.25, 1.06], [8.61, 7.4, 6.43], [9.41, 9.61, 1.53], [9.31, 1.56, 10.16], [8.08, 3.56, 1.87], [5.44, 7.38, 6.63], [3.27, 4.19, 6.8], [7.2, 6.38, 1.18], [4.12, 6.18, 9.41], [6.03, 2.68, 9.1], [0.61, 6.37, 7.74], [1.44, 9.5, 2.62], [1.35, 3.84, 9.66]], "O": [[0.85, 8.11, 4.18], [4.7, 5.59, 7.41], [7.39, 1.91, 10.53], [9.46, 3.13, 5.98], [6.09, 4.37, 2.24], [2.72, 5.41, 0.03], [8.91, 9.05, 7.69], [9.46, 5.72, 5.13], [7.45, 4.08, 8.52], [9.13, 9.9, 10.33], [5.32, 6.15, 0.35], [1.12, 0.1, 7.12], [9.39, 0.76, 8.3], [9.54, 0.35, 5.74], [9.02, 8.41, 4.68], [6.23, 8.58, 0.01], [3.86, 5.57, 2.6], [1.0, 7.85, 9.03], [4.75, 4.09, 9.83], [0.55, 5.54, 3.22], [6.9, 6.25, 5.5], [1.34, 5.15, 6.03], [4.69, 2.84, 7.5], [8.26, 7.98, 2.18], [7.08, 0.55, 5.03], [9.41, 5.88, 7.74], [4.64, 0.12, 6.7], [4.41, 2.19, 1.11], [2.18, 3.09, 0.58], [0.86, 2.23, 5.33], [3.48, 7.91, 10.42], [0.21, 5.51, 9.8], [2.55, 7.9, 2.29], [1.04, 9.7, 0.59], [0.06, 7.89, 6.57], [0.75, 1.44, 10.3], [6.17, 7.0, 2.91], [8.55, 5.42, 2.5], [7.3, 2.06, 2.86], [6.23, 3.63, 5.07], [1.94, 0.82, 2.13], [8.53, 6.85, 10.39], [3.71, 4.67, 4.95], [6.84, 8.84, 5.94], [6.53, 10.0, 8.61], [9.63, 0.99, 1.39], [10.18, 3.22, 8.8], [6.92, 1.76, 7.35], [10.36, 10.34, 3.33], [1.58, 3.18, 3.2], [4.41, 7.19, 4.95], [1.94, 10.41, 4.49], [4.46, 8.05, 8.23], [4.55, 1.1, 9.4], [4.19, 10.24, 0.77], [1.9, 2.75, 8.0], [7.8, 10.32, 2.67], [4.52, 1.44, 3.82], [9.82, 3.43, 0.5], [7.12, 7.16, 7.96], [2.36, 5.3, 8.37], [5.32, 9.52, 3.09], [9.73, 2.87, 3.19], [7.55, 4.6, 0.22], [2.7, 10.42, 9.23], [3.29, 2.21, 5.86], [10.68, 8.02, 1.84]], "Y": [[2.44, 6.42, 4.08], [7.77, 4.35, 6.41], [0.48, 9.92, 9.13], [1.42, 7.23, 0.32], [4.55, 7.99, 1.62], [5.7, 0.7, 2.14]], "Zr": [[9.8, 6.89, 3.4], [0.09, 4.06, 4.65], [10.66, 1.91, 7.1], [5.44, 5.3, 4.04], [7.75, 8.5, 9.37], [2.49, 1.59, 4.12], [8.76, 1.0, 3.82], [3.24, 1.01, 7.66], [7.68, 10.68, 6.97], [0.24, 9.62, 5.45], [5.43, 1.81, 5.65], [2.9, 0.96, 0.21], [0.49, 2.36, 1.69], [6.93, 8.74, 3.81]]}}, "density": {"method": "The volume that VASP's r²SCAN+rVV10 gave after the learned potential's quench.", "known_error": "It was 4% from the measured density (root mean square) in 45 oxide glasses and dense films.", "g_per_cm3": 7.4}, "thermal_conductivity": {"method": "Calculated by the harmonic theory of Allen and Feldman, in r²SCAN+rVV10 without spin, by our plane-wave PAW DFT code. That relaxed the cell's atoms again at its volume, to 0.003 eV/Å, and found its force constants by perturbation theory, at 500 eV and Γ. They were interpolated to 4×4×4 wavevectors, with the long-ranged forces of the Born charges. A mode's diffusivity sums its couplings to the others by the heat flux, and we gave that sum's delta function a Gaussian's standard deviation of 1.1 meV, which is four spacings of the lower half of the modes. The modes have Bose–Einstein statistics, and the structure is frozen at every temperature. Anharmonicity, the long free paths of sound waves, any electrons' heat and a film's interfaces are left out.", "known_error": "It usually reads low, and it failed its check on films. For about 55 bulk oxide glasses at room temperature, it gave a median 0.8 of the measured value, and 0.65 to 1.1 for eight in ten. About a quarter of those were measured as diffusivities, which we multiplied by our own heat capacities. For 19 oxide and nitride films the median was 0.8 too, but that range was 0.5 to 1.6, and it predicted the changes between one laboratory's films no better than assuming none. In–Zn and In–Ga–Zn oxides read 0.45 to 0.75, and no oxide of Hf or Zr could be checked. Other temperatures are nearly unchecked, and the cold values can be much lower still, as Si₃N₄'s was at 100 K.", "cautions": ["Some of these results are doubtful; see the notes after them."], "at_300_k_w_per_m_k": 0.966, "along_x_y_and_z_at_300_k_w_per_m_k": [0.937, 0.951, 1.01], "by_temperature_w_per_m_k": {"100 K": 0.461, "150 K": 0.654, "200 K": 0.796, "250 K": 0.896, "300 K": 0.966, "400 K": 1.05, "500 K": 1.1, "600 K": 1.13}, "notes_on_the_results": {"cautions": ["In this cell, some interpolated modes away from Γ are imaginary, and are left out.", "In this cell, halving or doubling the Gaussian changes the value at 100 K by 17%."]}}, "dielectric_response": {"method": "Perturbation theory in r²SCAN+rVV10 by our DFT code, on a shifted 2×2×2 mesh, with the ions' part from the harmonic modes at Γ. One soft mode can dominate that part in a cell.", "known_error": "These weren't themselves checked against measurements. In 356 oxide cells both constants were a median 2% above those of a method in VASP, whose static constant erred by about 25% against measured oxides. That one was 1.6 to 1.8 times too high for five of nine films with much La or Zr, and only 0.4 to 0.6 of the four highest measured constants, those of Nb₂O₅, SrTa₂O₆, LaLuO₃ and a bismuth borate.", "electronic_dielectric_constant": 4.56, "static_dielectric_constant": 25.6, "mean_born_charges_e": {"Hf": 4.92, "O": -2.51, "Y": 3.98, "Zr": 5.03}}, "notes_on_the_results": {"remarks": ["1 of the 6 melts showed Bragg peaks at first, and ended amorphous only when cooled again, faster."]}, "run_times": ["r²SCAN+rVV10 relaxation, perturbation theory with a field and Allen–Feldman sums in our DFT code (102 atoms): 656 s on 16 vCPUs (AMD EPYC)."]}